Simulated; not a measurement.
{"step": "CH3NH* → CH2NH* + H*", "face": "Al₃Sc(111)", "about": "Part of a network of reactions for the thermal atomic layer deposition of Al3Sc on itself. The slab was cut from the crystal at rev-vdW-DF2's lattice (a = 4.094 Å), and is 7.3 Å thick, with its lowest 50% of atoms held and Al and Sc outermost. In rev-vdW-DF2 it had the lowest surface energy of 9 endings of 5 low-index faces that aren't polar, each in its smallest cell, at chemical potentials midway between those of the film's equilibria with its two neighbouring solids. In rev-vdW-DF2's tests of this slab with Cl, CO and an adatom, a finer k-mesh than the energies' moved an energy of adsorption by up to 0.03 eV (2.3%), a wider cell (where the site was the same) by 0.04 eV (2.8%), and more held layers by 0.11 eV (7.6%), where the percentages are of those energies' mean size.", "method": "Plane-wave PAW DFT in our DFT code. rev-vdW-DF2 made the structures and vibrations, from starts that learned potentials proposed, and r²SCAN+rVV10, optB88-vdW and RPBE are single points on those structures. optB88-vdW is close kin to rev-vdW-DF2, so their agreement shows little, and RPBE has no dispersion, so it binds large fragments too weakly. A star marks what is adsorbed. Each fragment is alone in its cell on a clean face, where a film that grows is crowded and rough. Energies are electronic, with no zero-point energy unless they say so. The slab is Al48Sc16, with its lowest 32 atoms held, in a cell of 1.16 nm² by 25 Å, with a dipole correction. Its k-mesh is 2×2 shifted for structures and 3×3 shifted for energies, which are extrapolated from a Gaussian smearing of 0.2 eV. Each energy had a search for lower electronic states. rev-vdW-DF2's also tested for a magnet, and the other methods have spin only where it found one. Wavenumbers are with the slab held still, so by the reduced mass the stretch of a bond to one of its atoms is too low, by up to about half where that atom is much the lighter. Reactants and products are each at their lowest found, and apart, from runs that aren't among those timed here. Atoms count as bonded within 1.22 times the sum of their covalent radii plus 0.1 Å, and hollows of different stacking aren't told apart.", "search": "The learned potential PET-MAD began 18 scans and 40 guesses with the bonds half made, and refined the lowest, which it also tried at 24 other places. Another learned potential climbed from 32 copies of the lowest tops. DFT tried 3 of the lowest paths, and a lower one may exist. Moves between sites and conformers are taken to be faster than the step. One calculator jumped between all these structures, which is the likely cause of any warning on its trajectory's energy.", "known_errors": ["Against 15 barriers of small molecules on Ru, Rh, Ir and NiAl, derived from measurements (three are those of functionals that match molecular beams, one of them RPBE), the mean absolute error was 0.41 eV (46% of the mean size) in rev-vdW-DF2, 0.50 (55%) in r²SCAN+rVV10, 0.35 (39%) in optB88-vdW and 0.16 (18%) in RPBE. On average rev-vdW-DF2 put the 7 from the gas 0.56 eV (77%) too low, the 5 splittings on the surface 0.29 eV (31%) too low and the 3 recombinations 0.28 eV (22%) too high. In rev-vdW-DF2, 29 differences between them of over 0.2 eV (0.87 on average) were 58% off, and 86% had the right sign. So rev-vdW-DF2 missed our pass mark (0.2 eV and 25%, with differences under 50% off and 85% right in sign). RPBE met it. Trends between faces are barely tested. No measured case had a halogen, a precursor or a large ligand, or was on Mo or a silicide.", "A random 162 steps were searched again on PET-MAD alone, about three times as hard and from another seed. In rev-vdW-DF2 its top was over 0.1 eV lower (about 14% of a typical barrier) in 24, and that much higher in 11. Only 10 of the lower ones were converged saddles that lead to the products, and those were at most 0.5 eV lower.", "As a test of the program alone, VASP made r²SCAN+rVV10 single points on the same structures for 1099 steps of smaller fragments without spin. Its barriers differed from our DFT code's by a mean 0.004 eV (0.6% of their mean size), and by at most 0.03."], "outcome": "The top is a saddle that was converged on DFT's forces, with a negative curvature along its mode. DFT relaxations from its two sides gave the structures before and after it. Those could stop at 0.05 eV/Å, so either may be a shelf and no true minimum.", "top_above_the_reactants_eV": {"rev-vdW-DF2": 0.92, "r²SCAN+rVV10": 1.0, "optB88-vdW": 0.96, "RPBE": 1.08, "range": "0.16 eV, 16% of their mean size (0.08 eV without RPBE)"}, "reaction_energy_eV": {"rev-vdW-DF2": -0.13, "r²SCAN+rVV10": -0.2, "optB88-vdW": -0.12, "RPBE": 0.12, "range": "0.32 eV, 225% of their mean size (0.08 eV without RPBE)", "signs": "differ, but only by RPBE's"}, "rates": {"about": "By transition-state theory, at kT/h over the highest in free energy of the top and the two sides, with no tunnelling, diffusion or count of equivalent paths. Where two fragments meet, a constant is per site, and is to be multiplied by both coverages. The adsorbate's atoms vibrate harmonically on a rigid slab, with imaginary modes and those under 50 cm⁻¹ raised to that, which understates the entropy of what is loosely bound.", "°C": [200, 300, 400], "forward": {"rev-vdW-DF2_zero_point_change_to_the_top_eV": -0.19, "rev-vdW-DF2_prefactor_over_the_top_at_300_°C_per_s": "2.2e+12", "log10_rate_constant_per_s": {"rev-vdW-DF2": [4.5, 5.9, 6.9], "r²SCAN+rVV10": [3.7, 5.2, 6.3], "optB88-vdW": [4.1, 5.6, 6.6], "RPBE": [2.7, 4.5, 5.7], "range": [1.8, 1.4, 1.2], "range_without_RPBE": [0.8, 0.7, 0.6]}}, "backward": {"rev-vdW-DF2_zero_point_change_to_the_top_eV": -0.02, "rev-vdW-DF2_prefactor_over_the_top_at_300_°C_per_s": "1.6e+13", "log10_rate_constant_per_s": {"rev-vdW-DF2": [2.2, 4.2, 5.6], "r²SCAN+rVV10": [0.6, 2.9, 4.5], "optB88-vdW": [1.9, 3.9, 5.4], "RPBE": [3.1, 4.9, 6.2], "range": [2.5, 2.0, 1.7], "range_without_RPBE": [1.6, 1.3, 1.1]}}}, "in_rev-vdW-DF2": {"apart": {"CH3NH*": "N to 1 Al and 1 Sc", "CH2NH*": "C to 1 Al and 1 Sc; N to 1 Al and 1 Sc", "H*": "H to 2 Al and 1 Sc"}, "along_the_path": {"before": {"eV_against_the_top_on_the_structures_mesh": -0.88, "parting_C1–H4_Å": 1.12, "bonded": "C to 1 Sc; N to 1 Al and 1 Sc"}, "top": {"eV_against_the_top_on_the_structures_mesh": 0.0, "parting_C1–H4_Å": 1.8, "bonded": "C to 1 Sc; H to 1 Al and 1 Sc; N to 1 Al and 1 Sc"}, "after": {"eV_against_the_top_on_the_structures_mesh": -0.79, "parting_C1–H4_Å": 2.97, "bonded": "C to 1 Al and 1 Sc; H to 2 Al and 1 Sc; N to 1 Al and 1 Sc"}}, "at_the_top": {"bonds_to_the_slab_Å": {"C1–Sc(s)": [2.43], "H4–Al(s)": [1.91], "H4–Sc(s)": [1.94], "N5–Al(s)": [1.96], "N5–Sc(s)": [2.31]}, "own_bonds_Å": {"C1–H2": 1.09, "C1–H3": 1.09, "C1–N5": 1.39, "N5–H6": 1.03}, "bader_charge_e": -1.32, "bader_charges_e": {"C1": 0.23, "H2": 0.03, "H3": 0.04, "H4": -0.54, "N5": -1.45, "H6": 0.36}, "work_function_eV": {"clean": 4.43, "with_it": 4.03}, "d_band_centre_of_the_bonded_atoms_when_clean_eV": 1.95, "largest_move_of_a_slab_atom_Å": 0.3, "wavenumbers_cm-1": "694i 141 214 253 354 420 459 608 742 950 1058 1159 1292 1327 1422 2982 3068 3335", "structure_Å": "C1 0.00 0.00 2.15; H2 -0.67 0.85 2.28; H3 0.00 -0.72 2.98; H4 -1.29 -0.82 1.19; N5 1.23 0.27 1.55; H6 2.01 -0.22 2.00; Sc(s) 0.19 -1.05 -0.04; Al(s) -2.71 -1.15 -0.03; Al(s) 1.64 1.51 0.10"}}, "run_times": ["a search for a fragment's poses with the learned potential PET-MAD (70 atoms): 169 s on 16 vCPUs (AMD EPYC).", "a search for a step's saddles with the learned potential PET-MAD (70 atoms): 651 s on 16 vCPUs (AMD EPYC).", "rev-vdW-DF2 search for a saddle and its ends in our DFT code, with the learned potential PET-MAD choosing the steps, 2 runs (70 atoms): 394 to 447 s each on 16 vCPUs (AMD EPYC).", "rev-vdW-DF2 relaxation of a slab in our DFT code (64 atoms): 17 s on 16 vCPUs (AMD EPYC).", "rev-vdW-DF2 single point on a slab in our DFT code, with a search for lower electronic states, 3 runs (64 to 70 atoms): 14 to 224 s each on 16 vCPUs (AMD EPYC).", "r²SCAN+rVV10 single point on a slab in our DFT code, with a search for lower electronic states, 2 runs (64 to 70 atoms): 59 to 112 s each on 16 vCPUs (AMD EPYC).", "optB88-vdW single point on a slab in our DFT code, with a search for lower electronic states, 2 runs (64 to 70 atoms): 23 to 38 s each on 16 vCPUs (AMD EPYC).", "RPBE single point on a slab in our DFT code, with a search for lower electronic states, 2 runs (64 to 70 atoms): 12 to 24 s each on 16 vCPUs (AMD EPYC).", "searches for saddles and their ends with a learned potential, and not DFT (70 atoms): 12 s on one shared H100.", "rev-vdW-DF2 force constants of an adsorbate by finite differences in our DFT code (70 atoms): 393 s on 16 vCPUs (AMD EPYC)."]}